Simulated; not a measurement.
{"formula": "Hf2VCr3", "space_group": "R-3m", "property": "plasma frequency and Fermi velocity", "method": {"name": "r²SCAN", "program": "The DFT code and BoltzTraP2 26.3.1", "known_error": "In our tests on 28 metals, its plasma frequencies missed the measured ones by 13% in the median and were mostly too high, most of all in the magnets Fe and FeSn, at 1.7 and 2.6 times the measured."}, "notes": ["BoltzTraP2 interpolated the bands from 1550 irreducible k-points. The sums over the Fermi surface are at 300 K, without spin–orbit coupling, averaged over magnetic domains. The plasma frequency is Drude's, unscreened. All electrons are taken to have one mean free path λ, which isn't calculated. Correlations that make electrons heavier are left out.", "These are the figures of the magnetic order that is given, and can change much with that order.", "The remaining notes are on the crystal's structure and ground state.", "r²SCAN puts the magnetic metals Cr, Fe and Co too low in energy beside many of their compounds, so one that has been made can seem unstable, most of all where that element is among its competing phases.", "r²SCAN can give a metal moments that are too large, or that the real one lacks, and can choose the wrong order."], "caution": "The crystal's structure or ground state is in some doubt; see the notes after the results.", "structure": {"cell": {"a": 5.082, "c": 12.503}, "sites": [["Hf", "6c", 0, 0, 0.3754], ["V", "3a", 0, 0, 0], ["Cr", "9d", 0.5, 0, 0.5]], "relaxed_in": "r²SCAN", "starting_structure": "a calculated one from the Alexandria database"}, "values": {"plasma_frequency_eV": 2.85, "rms_fermi_velocity_1e5_m_per_s": 2.46, "resistivity_times_mean_free_path_1e-16_ohm_m2": 16.5, "lowest_plasma_frequency_eV": 2.76, "highest_plasma_frequency_eV": 2.9, "resistivity_times_mean_free_path_along_best_axis_1e-16_ohm_m2": 16.2, "resistivity_times_mean_free_path_along_worst_axis_1e-16_ohm_m2": 17.2, "spin_polarisation_of_current_percent": 1}, "ground_state": {"method": "r²SCAN", "program": "dft", "energy_above_hull_meV_per_atom": 55, "magnetic_order": "ferrimagnetic"}, "notes_on_the_results": {"notes": ["The plasma frequency is 2.90 eV in the ab plane and 2.76 along c, with a root mean square of 2.85.", "The resistivity times λ is 16.2 × 10⁻¹⁶ Ω m² in the ab plane and 17.2 along c, with a harmonic mean of 16.5.", "The mean plasma frequency is 2.01 eV for the spin of the positive moments and 2.02 eV for the spin of the negative moments, which add in squares. In these sums the two spins have 0.39 and 0.41 states per eV and atom, with root-mean-square velocities of 2.49 and 2.43 × 10⁵ m/s. With one relaxation time, the current's spin polarisation is 1%, in favour of the spin of the negative moments.", "The remaining notes are on the crystal's structure and ground state.", "In its magnetic order, a distortion strains the crystal by up to 2.4%, which is averaged out in the structure that is given."]}, "run_times": {"this_property": ["r²SCAN single point with band energies, 6 runs (6 atoms, 945 k-points, spin-polarised): from 29 s (bands at 205 k-points) to 43 s (bands at 595 k-points) on 16 vCPUs (AMD EPYC), summing to 3.6 min.", "BoltzTraP2, band interpolation and Boltzmann transport, 3 runs (6 atoms, 15 bands): from 10 s (205 irreducible k-points) to 22 s (1,550 irreducible k-points) on 4 vCPUs (AMD EPYC), summing to 43 s.", "Together these used 60 vCPU-minutes."]}}